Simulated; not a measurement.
{"formula": "Sc4TaIr5", "space_group": "P4/mmm", "property": "plasma frequency and Fermi velocity", "method": {"name": "r²SCAN", "program": "The DFT code and BoltzTraP2 26.3.1", "known_error": "In our tests on 28 metals, its plasma frequencies missed the measured ones by 13% in the median and were mostly too high, most of all in the magnets Fe and FeSn, at 1.7 and 2.6 times the measured."}, "notes": ["BoltzTraP2 interpolated the bands from 795 irreducible k-points. The sums over the Fermi surface are at 300 K, without spin–orbit coupling. The plasma frequency is Drude's, unscreened. All electrons are taken to have one mean free path λ, which isn't calculated. Correlations that make electrons heavier are left out.", "These are the figures of the magnetic order that is given, and can change much with that order."], "caution": "The crystal's structure or ground state is in some doubt; see the notes after the results.", "values": {"plasma_frequency_eV": 4.48, "rms_fermi_velocity_1e5_m_per_s": 5.1, "resistivity_times_mean_free_path_1e-16_ohm_m2": 13.2, "lowest_plasma_frequency_eV": 2.06, "highest_plasma_frequency_eV": 5.29, "resistivity_times_mean_free_path_along_best_axis_1e-16_ohm_m2": 9.58, "resistivity_times_mean_free_path_along_worst_axis_1e-16_ohm_m2": 56.7, "spin_polarisation_of_current_percent": 13}, "structure": {"cell": {"a": 3.253, "c": 15.684}, "sites": [["Sc", "2g", 0, 0, 0.2007], ["Sc", "2g", 0, 0, 0.3998], ["Ta", "1a", 0, 0, 0], ["Ir", "1d", 0.5, 0.5, 0.5], ["Ir", "2h", 0.5, 0.5, 0.0942], ["Ir", "2h", 0.5, 0.5, 0.2983]], "relaxed_in": "r²SCAN", "starting_structure": "a calculated one from the Alexandria database"}, "ground_state": {"method": "r²SCAN", "program": "dft", "energy_above_hull_meV_per_atom": 69, "magnetic_order": "ferrimagnetic", "kind_of_order_is_decided_in_this_method": false}, "notes_on_the_results": {"notes": ["The plasma frequency is 5.29 eV in the ab plane and 2.06 along c, with a root mean square of 4.48.", "The resistivity times λ is 9.58 × 10⁻¹⁶ Ω m² in the ab plane and 56.7 along c, with a harmonic mean of 13.2.", "The mean plasma frequency is 3.38 eV for the majority spin and 2.95 eV for the minority spin, which add in squares. In these sums the two spins have 0.25 and 0.24 states per eV and atom, with root-mean-square velocities of 5.37 and 4.79 × 10⁵ m/s. With one relaxation time, the current's spin polarisation is 13%, in favour of the majority spin.", "The remaining notes are on the crystal's structure and ground state.", "DFT often gives a metal weak moments that the real one lacks, so this one's may not be real."]}, "run_times": {"this_property": ["r²SCAN single point with band energies, 8 runs (10 atoms, 512 k-points, spin-polarised): from 18 s (bands at 57 k-points) to 56 s (bands at 397 k-points) on 16 vCPUs, summing to 4.1 min.", "BoltzTraP2, band interpolation and Boltzmann transport, 4 runs (10 atoms, 22 bands): from 10 s (57 irreducible k-points) to 17 s (795 irreducible k-points) on 4 vCPUs (AMD EPYC), summing to 50 s.", "Together these used 69 vCPU-minutes."]}}